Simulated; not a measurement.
{"title": "The resistivity that dilute Cl adds to ZrSi", "method": "Plane-wave PAW DFT in our DFT code, at 570 eV with a Fermi–Dirac smearing of 0.1 eV. In a small cell of 64 sites, r²SCAN relaxed each defect from one or more shaken starts with no symmetry, and the lowest end was searched for lower electronic and magnetic states in each functional but LAK, which is run without spin, and only where r²SCAN finds no moment. A moment that gains under 0.01 eV is dropped. That form, and up to two within 0.2 eV of it, were then relaxed with their symmetry held in a large cell of 192 sites at the crystal's own lattice, which chose between them. The resistivity is that of a lone defect in the infinite metal, to all orders in the large cell's self-consistent potential (on 3×3×3 k-points), and is averaged over its equivalent sites and orientations. One at.% is one defect for each 100 of the crystal's atoms. PBEsol, RPBE and LAK take the same structure, scaled to their own volume of the crystal. It's the cold, dilute limit, with no phonons, clusters or Kondo effect, and with no spin–orbit coupling unless that is named.", "our tests": "In our r²SCAN tests on about ten symmetric defects in six good metals, a denser mesh or a smearing of 0.04 eV changed the resistivity by at most 2%, and a cell of half the size by at most 4% (or 5% for one very weak scatterer). On 28 impurities' places, about twice as many fresh starts of the same kinds found nothing lower by more than about 0.01 eV, but other kinds of start often did. The functionals' spread is no bound on the error. Every guest between the sites also had a separate search, which began with it in a host atom's place. That found a lower form for about one in twelve, all in compounds, and their records give that form or tell of it. About half of all the guests between the sites also had a wider search in VASP, which led to a form lower than ours for about 4% of them, so some of the rest probably have one too. Where H, B, C, N, O, F, P, S, Cl or Ar stands for a host atom, it was also searched from farther off that site. That found a lower form or pair at about one site in five, as their records say. Other guests had that search only in a few roomy hosts. About 600 of the searched sites also had a wider search in VASP, which led to a still lower form or pair at about 4% of them, so some of the rest probably have one too.", "lab check": "This method passed its lab check on elemental metals. The main method differed from the measured residual resistivities of 67 solutes and vacancies, in 12 elemental metals, by 30% on average, where our limit for passing is 35%. The 6 vacancies were off by a factor of 1.6 on average (5 too high), and the 12 solutes in cobalt by a factor of 1.6 on average (11 too low). The worst was a magnetic solute, too low by a factor of 4.9 in r²SCAN, but within a quarter in three other functionals. The main method differed from 6 less certain values, among them Ru's only two, by a factor of 2.3 on average. We found no measurement for Rh, Ir or a compound.", "host": {"formula": "ZrSi", "structure": "CrB type", "space group": "Cmcm (63)", "a, b and c in r²SCAN, Å": [3.769, 9.945, 3.76]}, "defects": [{"defect": "Cl between the sites", "the added resistivity in the dilute limit, in µΩ·cm per at.%, as a mean over directions": {"r²SCAN": 29.8, "PBEsol": 29.4, "RPBE": 29.5, "LAK": 29.8}, "the methods' range, as % of their mean": 1, "that resistivity along each axis, in r²SCAN": {"a": 36.3, "b": 28.2, "c": 24.9}, "that resistivity from the small cell, in r²SCAN": {"relaxed": 30.6}, "the relaxed defect, in r²SCAN": {"nearest atoms' distances from it, Å (and those of their sites in the perfect crystal)": ["2 Zr at 2.37 (2.17)", "2 Zr at 2.38 (2.14)", "2 Si at 2.71 (2.53)", "2 Si at 2.71 (2.56)"], "largest move of a host atom, Å": 0.24, "swelling of the crystal at a fixed number of sites, Å³, from the stress": 22.8, "Bader charge, e": -1.07, "host atoms' median Bader charges, e": {"Zr": 1.33, "Si": -1.33}}, "search": {"starts": 4, "of which ended in this form": 4}}, {"defect": "Cl bound to a vacancy on the Zr site", "the added resistivity in the dilute limit, in µΩ·cm per at.%, as a mean over directions": {"r²SCAN": 55.8, "PBEsol": 51.6, "RPBE": 56.5, "LAK": 60.8}, "the methods' range, as % of their mean": 16, "that resistivity along each axis, in r²SCAN": {"a": 69.1, "b": 52.8, "c": 45.5}, "that resistivity from the small cell, in r²SCAN": {"relaxed": 54.6, "with the host's atoms left on their sites": 64.9}, "the relaxed defect, in r²SCAN": {"nearest atoms' distances from it, Å (and those of their sites in the perfect crystal)": ["1 Si at 2.28 (1.84)"], "largest move of a host atom, Å": 0.43, "distance from the site's middle, Å": 0.91, "swelling of the crystal at a fixed number of sites, Å³, from the stress": 5.6, "Bader charge, e": -0.86, "host atoms' median Bader charges, e": {"Zr": 1.33, "Si": -1.33}}, "search": {"starts": 2, "of which ended in this form": 2}}, {"defect": "Cl bound to a vacancy on the Si site", "the added resistivity in the dilute limit, in µΩ·cm per at.%, as a mean over directions": {"r²SCAN": 29.7, "PBEsol": 27.4, "RPBE": 29.4, "LAK": 32.3}, "the methods' range, as % of their mean": 16, "that resistivity along each axis, in r²SCAN": {"a": 32.9, "b": 30.2, "c": 26.1}, "that resistivity from the small cell, in r²SCAN": {"relaxed": 30.0, "with the host's atoms left on their sites": 24.5}, "the relaxed defect, in r²SCAN": {"nearest atoms' distances from it, Å (and those of their sites in the perfect crystal)": ["1 Zr at 2.36 (2.07)", "4 Zr at 2.65 (2.66)"], "largest move of a host atom, Å": 0.29, "distance from the site's middle, Å": 0.69, "swelling of the crystal at a fixed number of sites, Å³, from the stress": 7.2, "Bader charge, e": -1.01, "host atoms' median Bader charges, e": {"Zr": 1.33, "Si": -1.33}}, "search": {"starts": 2, "of which ended in this form": 2}}], "where it sits": {"about": "Each place's energy over the lowest one's, in eV, with any host atom that it replaces returned to the crystal. Vibrations are left out, and this doesn't say how much dissolves. The energies depend on the host's chemical potentials, and are given at the two outer bounds, where one of its own point defects costs nothing. A compound that forms a second phase first can stop an eV or more short of either. A functional is left out if those defects lack it, or if in it they would form by themselves. A place that is lowest at both bounds is lowest at any composition, and otherwise these don't settle it.", "at the bound that is rich in Zr": {"between the sites": {"r²SCAN": 4.89, "PBEsol": 4.73, "RPBE": 4.5}, "bound to a vacancy on the Zr site": {"r²SCAN": 6.4, "PBEsol": 6.62, "RPBE": 5.86}, "bound to a vacancy on the Si site": {"r²SCAN": 0.0, "PBEsol": 0.0, "RPBE": 0.0}}, "at the bound that is rich in Si": {"between the sites": {"r²SCAN": 2.38, "PBEsol": 1.99, "RPBE": 2.15}, "bound to a vacancy on the Zr site": {"r²SCAN": 0.0, "PBEsol": 0.0, "RPBE": 0.0}, "bound to a vacancy on the Si site": {"r²SCAN": 1.38, "PBEsol": 1.15, "RPBE": 1.16}}, "halfway between those": {"between the sites": {"r²SCAN": 2.94, "PBEsol": 2.78, "RPBE": 2.75}, "bound to a vacancy on the Zr site": {"r²SCAN": 2.51, "PBEsol": 2.73, "RPBE": 2.35}, "bound to a vacancy on the Si site": {"r²SCAN": 0.0, "PBEsol": 0.0, "RPBE": 0.0}}}, "series": ["The resistivity of Cl between the sites in conductors for wiring", "The resistivity of foreign atoms between the sites of ZrSi", "The resistivity of Cl in place of an atom in conductors for wiring", "The resistivity of foreign atoms on the Zr site of ZrSi", "The resistivity of foreign atoms on the Si site of ZrSi"], "structures, in r²SCAN": {"crystal": {"primitive vectors, Å": [[0.0, 0.0, -3.7602], [-3.7694, 0.0, 0.0], [-1.8847, 4.9725, 0.0]], "atoms, Å": ["Zr -1.8847 3.5296 -0.9401", "Zr -3.7694 1.4429 -2.8202", "Si -1.8847 0.7749 -0.9401", "Si -3.7694 4.1976 -2.8202"], "supercell, in primitive vectors": [[0, -4, 0], [3, 1, 2], [-3, 1, 2]]}, "Cl between the sites": {"place in the crystal, Å": [-3.769, 2.463, -0.94], "nearest atoms, from there": ["Cl 0 0 0", "Zr -2.08 1.143 0", "Zr 2.08 1.143 0", "Zr 0 -1.117 -2.099", "Zr 0 -1.117 2.099", "Si -1.982 -1.843 0", "Si 1.982 -1.843 0", "Si 0 1.868 -1.965", "Si 0 1.868 1.965", "Si 0 3.313 0", "Zr 0 -3.896 0", "Si 1.91 -3.28 1.914", "Si -1.91 -3.28 1.914", "Si 1.91 -3.28 -1.914", "Si -1.91 -3.28 -1.914", "Zr -3.776 -1.023 -1.891", "Zr 3.776 -1.023 -1.891", "Zr -3.776 -1.023 1.891", "Zr 3.776 -1.023 1.891", "Zr -1.895 1.065 -3.77", "Zr 1.895 1.065 -3.77", "Zr -1.895 1.065 3.77", "Zr 1.895 1.065 3.77", "Si -1.934 -1.708 -3.81", "Si 1.934 -1.708 -3.81", "Si -1.934 -1.708 3.81", "Si 1.934 -1.708 3.81"]}, "Cl bound to a vacancy on the Zr site": {"place in the crystal, Å": [-1.885, 3.53, -0.94], "nearest atoms, from there": ["Cl 0 -0.912 0", "Si 1.871 0.675 -1.875", "Si -1.871 0.675 -1.875", "Si 1.871 0.675 1.875", "Si -1.871 0.675 1.875", "Si 1.884 2.195 0", "Si -1.884 2.195 0", "Si 0 -3.189 0", "Zr 1.846 -2.083 -1.861", "Zr -1.846 -2.083 -1.861", "Zr 1.846 -2.083 1.861", "Zr -1.846 -2.083 1.861", "Zr 0 2.862 1.882", "Zr 0 2.862 -1.882", "Zr 0 0.022 -3.796", "Zr 0 0.022 3.796", "Zr -3.824 0.022 0", "Zr 3.824 0.022 0", "Si 0 -2.729 -3.764", "Si 0 -2.729 3.764", "Si -3.769 -2.727 0", "Si 3.769 -2.727 0", "Si 1.901 2.213 3.757", "Si -1.901 2.213 3.757", "Si 1.901 2.213 -3.757", "Si -1.901 2.213 -3.757"]}, "Cl bound to a vacancy on the Si site": {"place in the crystal, Å": [-1.885, 0.775, -0.94], "nearest atoms, from there": ["Cl 0 0.687 0", "Si 0 -1.606 1.88", "Si 0 -1.606 -1.88", "Zr 1.866 0.665 -1.879", "Zr -1.866 0.665 -1.879", "Zr 1.866 0.665 1.879", "Zr -1.866 0.665 1.879", "Zr 1.887 -2.272 0", "Zr -1.887 -2.272 0", "Zr 0 3.043 0", "Si -3.734 -0.001 0", "Si 3.734 -0.001 0", "Si 0 -0.023 -3.744", "Si 0 -0.023 3.744", "Si 1.896 3.445 -1.886", "Si -1.896 3.445 -1.886", "Si 1.896 3.445 1.886", "Si -1.896 3.445 1.886", "Si -3.76 -1.555 1.883", "Si 3.76 -1.555 1.883", "Si -3.76 -1.555 -1.883", "Si 3.76 -1.555 -1.883", "Zr 0 2.754 -3.76", "Zr 0 2.754 3.76", "Zr -3.772 2.767 0", "Zr 3.772 2.767 0"]}}, "run_times": ["r²SCAN relaxation of the perfect crystal in our DFT code (4 atoms): 30 s on 8 vCPUs (AMD EPYC).", "r²SCAN relaxations from several starts, without symmetry, in our DFT code, 3 runs (64 to 65 atoms): 522 to 659 s each on 16 vCPUs (Intel Xeon, Intel Xeon 6975P-C).", "r²SCAN search for lower electronic states in our DFT code, 3 runs (64 to 65 atoms): 356 to 439 s each on 16 vCPUs (Intel Xeon 6975P-C).", "PBEsol stresses of the perfect crystal, for its volume, in our DFT code (4 atoms): 48 s on 8 vCPUs (AMD EPYC).", "PBEsol search for lower electronic states in our DFT code, 3 runs (64 to 65 atoms): 252 to 338 s each on 16 vCPUs (AMD EPYC 9755, Intel Xeon).", "RPBE stresses of the perfect crystal, for its volume, in our DFT code (4 atoms): 43 s on 8 vCPUs (AMD EPYC).", "RPBE search for lower electronic states in our DFT code, 3 runs (64 to 65 atoms): 119 to 483 s each on 16 vCPUs (AMD EPYC 9R45, Intel Xeon, Intel Xeon 6975P-C).", "r²SCAN relaxation in our DFT code, 3 runs (192 to 193 atoms): 665 to 1,013 s each on 16 vCPUs (Intel Xeon).", "r²SCAN residual resistivity in our DFT code, 8 runs (64 to 193 atoms): 170 to 1,354 s each on 16 vCPUs (AMD EPYC 9755, Intel Xeon, Intel Xeon 6975P-C).", "PBEsol residual resistivity in our DFT code, 3 runs (192 to 193 atoms): 526 to 605 s each on 16 vCPUs (AMD EPYC 9755, Intel Xeon, Intel Xeon 6975P-C).", "RPBE residual resistivity in our DFT code, 3 runs (192 to 193 atoms): 492 to 984 s each on 16 vCPUs (Intel Xeon, Intel Xeon 6975P-C, Intel Xeon Platinum 8259CL).", "LAK stresses of the perfect crystal, for its volume, in our DFT code (4 atoms): 58 s on 8 vCPUs (Intel Xeon).", "LAK residual resistivity in our DFT code, in which at least one calculation stopped for want of memory, 2 runs: 173 to 359 s each on 16 vCPUs (AMD EPYC, Intel Xeon).", "LAK residual resistivity in our DFT code, 2 runs (192 to 193 atoms): 28 to 30 s each on one H100.", "r²SCAN single point on the perfect supercell in our DFT code, 2 runs (64 to 192 atoms): 29 to 77 s each on 16 vCPUs (AMD EPYC, Intel Xeon 6975P-C).", "PBEsol single point on the perfect supercell in our DFT code (192 atoms): 50 s on 16 vCPUs (Intel Xeon 6975P-C).", "RPBE single point on the perfect supercell in our DFT code (192 atoms): 84 s on 16 vCPUs (Intel Xeon).", "r²SCAN stresses of the perfect crystal, for its volume, in our DFT code (4 atoms): 56 s on 8 vCPUs (Intel Xeon).", "LAK residual resistivity in our DFT code (192 atoms): 811 s on 16 vCPUs (AMD EPYC 9755)."]}